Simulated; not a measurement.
{"material": "amorphous Ta₆₁Ti₂₆Al₁₃ oxide", "family": "optical oxide films and glasses", "design": {"base": "Ta", "second": "Al", "second_percent": 13, "third": "Ti", "third_percent": 26, "fourth": null, "fourth_percent": 0}, "nominal_atomic_percent": {"Al": 4.01, "O": 69.14, "Ta": 18.83, "Ti": 8.02}, "method": "One cell of this glass, which learned potentials quenched from the melt and DFT then relaxed. One cell's values scatter about the glass's. Springs kept the hot anions from pairing. So fast a quench leaves more disorder than a real glass has, and the composition may really crystallise or unmix. VASP then calculated the cells in r²SCAN+rVV10 at one k-point, without spin. A cell counts as relaxed if no force is over 0.15 eV/Å. A learned potential proposes how the ions follow a strain or a field, and directions in which it slides are pinned. That can leave one cell's modulus a fifth too high. The moduli are Voigt's averages, an upper bound. Neighbours are counted within 1.32 times the cation's usual distance to its three nearest anions, and their means are over the cations. The mean bond length averages each kind of bond's median. The formation energy is from the elements' crystals and molecules, whose runs had their own cutoff and k-meshes, with no correction. The electrons' responses are plain r²SCAN's. The spectrum is of independent electrons on a finer mesh, with the empty bands raised by HSE06's shift. Tauc's line is fitted where α is 30,000 to 200,000 per cm, and no gap is given where it ends well below the cells' lowest transitions. The index is at 633 nm, from ε∞ in a finite field, with that spectrum's dispersion.", "check_against_measurements": {"summary": "Against measurements on dense films and bulk glasses of oxides and oxynitrides, this method's mean error, and its root-mean-square error in a change, were: density 1% low and 5% (45 cases); Young's modulus 18% low and 21% (29 cases); index 1% high and 3% (34 cases); dielectric constant κ 3% low and 37% (76 cases); Tauc gap 13% low and 23% (31 cases, and 1 with no value). Over amorphous materials of all sorts, they were 1% high and 2% for 50 bond lengths, and 1% high and 13% for 53 coordination numbers. No formation energy or thermal conductivity was compared.", "properties": {"density": {"bar": "met", "least_change_taken_as_resolved": "12%"}, "Young's modulus": {"bar": "missed, with an error in a change of 21% (23% among films), against a bar of 11% and 64% for predicting no change", "least_change_taken_as_resolved": "26%"}, "refractive index": {"bar": "missed, with an error in a change of 4.1% among films, against a bar of 3.5% and 19% for predicting no change", "least_change_taken_as_resolved": "7%"}, "dielectric constant κ": {"bar": "missed, with an error in a change of 37% (45% among films), against a bar of 15% and 90% for predicting no change", "least_change_taken_as_resolved": "57%"}, "Tauc gap": {"bar": "missed, with an error in a change of 23%, against a bar of 9% and 39% for predicting no change", "least_change_taken_as_resolved": "26%"}, "mean bond length": {"bar": "missed, with an error in a change of 2.7% among films, against a bar of 2% and 22% for predicting no change", "least_change_taken_as_resolved": "4%"}, "mean coordination number": {"bar": "missed, with an error in a change of 13% (15% among films), against a bar of 10% and 69% for predicting no change", "least_change_taken_as_resolved": "17%"}}}, "atoms_in_the_cell": {"Al": 4, "O": 72, "Ta": 20, "Ti": 8}, "density_g_per_cm3": 6.104, "youngs_modulus_gpa": 82.4, "mean_coordination": 5.25, "mean_bond_length_angstrom": 1.923, "formation_energy_ev_per_atom": -3.086, "static_dielectric_constant": 16.603, "refractive_index": 2.058, "tauc_gap_ev": 4.426, "bulk_modulus_gpa": 63.839, "shear_modulus_gpa": 32.065, "electronic_dielectric_constant": 4.057, "hse06_gap_between_levels_at_gamma_ev": 4.232, "failures": [], "structure_from_the_learned_potential": {"cubic_cell_side_angstrom": 11.322, "positions_angstrom": {"Al": [[1.287, 1.618, 11.023], [6.216, 5.638, 10.609], [2.651, 0.437, 2.422], [7.22, 7.472, 5.955]], "O": [[1.012, 0.163, 5.842], [2.096, 10.172, 2.905], [0.734, 2.699, 4.462], [1.232, 0.997, 1.471], [3.873, 10.402, 8.827], [10.108, 8.099, 3.318], [3.48, 0.967, 3.899], [1.966, 7.128, 8.055], [6.445, 2.317, 4.976], [7.839, 5.331, 10.046], [8.233, 1.22, 9.251], [0.986, 7.953, 2.062], [9.867, 10.875, 5.778], [3.5, 7.434, 1.318], [10.892, 0.935, 10.991], [11.174, 6.321, 5.38], [2.45, 1.659, 7.334], [5.95, 10.242, 0.424], [6.272, 0.836, 2.386], [10.971, 2.235, 6.872], [7.462, 0.544, 6.917], [4.806, 2.989, 2.887], [1.767, 9.834, 7.753], [5.573, 7.709, 5.303], [0.277, 5.3, 3.068], [2.723, 5.901, 10.539], [1.433, 8.391, 10.523], [10.937, 8.218, 7.378], [0.937, 4.563, 6.707], [5.771, 4.914, 5.284], [10.975, 0.191, 3.417], [2.488, 4.214, 8.768], [6.136, 3.133, 8.091], [0.779, 5.694, 0.681], [3.89, 0.521, 1.195], [3.717, 9.41, 11.007], [3.323, 7.745, 4.403], [1.769, 3.218, 0.329], [0.651, 2.682, 9.523], [7.508, 4.003, 3.147], [2.564, 0.743, 10.254], [5.881, 4.497, 0.583], [9.844, 4.306, 4.619], [10.377, 2.748, 1.942], [4.128, 5.643, 6.846], [6.921, 6.507, 7.378], [8.211, 6.633, 4.774], [4.969, 0.795, 7.257], [9.859, 7.295, 10.795], [3.726, 10.048, 5.838], [9.209, 9.987, 10.32], [10.664, 11.003, 8.226], [9.593, 6.143, 7.914], [4.927, 5.904, 3.066], [5.919, 10.904, 4.779], [6.015, 7.209, 0.092], [5.315, 9.101, 2.716], [10.392, 4.371, 10.973], [4.167, 7.712, 9.032], [7.752, 9.113, 6.176], [8.117, 8.937, 1.281], [8.717, 0.474, 1.167], [5.56, 1.007, 9.91], [0.203, 5.485, 9.081], [8.081, 10.47, 3.536], [10.746, 10.041, 1.419], [9.035, 1.712, 4.807], [2.628, 5.023, 4.59], [0.469, 9.155, 4.987], [9.324, 5.633, 2.088], [7.879, 4.11, 6.558], [5.256, 5.329, 9.133]], "Ta": [[0.407, 9.421, 3.128], [2.674, 8.844, 9.152], [4.231, 0.014, 10.762], [8.161, 3.393, 4.869], [10.579, 0.893, 1.642], [7.897, 10.796, 5.496], [7.364, 10.687, 1.814], [0.089, 9.936, 6.769], [4.192, 6.125, 4.827], [9.795, 6.395, 3.867], [1.295, 4.555, 10.471], [0.787, 4.563, 4.743], [10.97, 1.241, 5.213], [1.214, 2.902, 7.761], [5.332, 1.241, 3.94], [4.997, 8.521, 0.912], [9.606, 5.772, 9.795], [3.455, 5.949, 8.641], [5.825, 4.386, 2.413], [6.158, 4.836, 7.176]], "Ti": [[10.641, 4.58, 1.537], [6.5, 1.407, 8.341], [0.004, 6.45, 7.355], [4.582, 9.12, 4.568], [9.622, 8.942, 0.355], [3.461, 11.289, 7.196], [1.836, 7.272, 0.649], [9.675, 0.282, 9.612]]}}, "structure_relaxed_by_dft": {"cubic_cell_side_angstrom": 11.27, "positions_angstrom": {"Al": [[1.276, 1.567, 10.969], [6.208, 5.56, 10.536], [2.606, 0.437, 2.422], [7.199, 7.479, 5.992]], "O": [[0.992, 0.205, 5.813], [2.104, 10.105, 2.892], [0.73, 2.712, 4.416], [1.196, 0.991, 1.47], [3.933, 10.322, 8.776], [10.067, 8.074, 3.316], [3.403, 0.952, 3.923], [1.956, 7.099, 7.986], [6.355, 2.332, 5.01], [7.807, 5.235, 9.926], [8.184, 1.301, 9.238], [0.978, 7.913, 2.036], [9.816, 10.846, 5.767], [3.508, 7.379, 1.332], [10.808, 0.935, 10.946], [11.168, 6.305, 5.326], [2.434, 1.654, 7.307], [5.911, 10.186, 0.392], [6.222, 0.828, 2.411], [10.884, 2.265, 6.842], [7.43, 0.58, 6.911], [4.727, 2.973, 2.896], [1.768, 9.846, 7.739], [5.568, 7.699, 5.297], [0.25, 5.28, 3.032], [2.712, 5.885, 10.459], [1.407, 8.352, 10.469], [10.912, 8.205, 7.37], [0.969, 4.556, 6.65], [5.87, 4.923, 5.259], [10.91, 0.18, 3.406], [2.494, 4.168, 8.728], [6.047, 3.127, 8.081], [0.79, 5.65, 0.684], [3.852, 0.507, 1.204], [3.706, 9.319, 10.954], [3.355, 7.714, 4.318], [1.864, 3.156, 0.292], [0.635, 2.647, 9.49], [7.471, 3.931, 3.096], [2.5, 0.621, 10.197], [5.855, 4.396, 0.519], [9.75, 4.304, 4.603], [10.294, 2.747, 1.939], [4.137, 5.601, 6.773], [6.9, 6.518, 7.407], [8.182, 6.647, 4.809], [4.942, 0.806, 7.209], [9.803, 7.252, 10.714], [3.7, 9.97, 5.828], [9.095, 9.955, 10.256], [10.608, 11.001, 8.205], [9.571, 6.128, 7.828], [5.025, 5.891, 3.029], [5.874, 10.859, 4.784], [6.009, 7.126, 0.062], [5.401, 9.087, 2.688], [10.358, 4.34, 10.915], [4.159, 7.674, 8.948], [7.734, 9.105, 6.239], [8.054, 8.862, 1.276], [8.622, 0.458, 1.192], [5.51, 1.028, 9.881], [0.208, 5.414, 9.011], [8.047, 10.378, 3.551], [10.679, 9.988, 1.391], [8.94, 1.702, 4.779], [2.69, 5.005, 4.508], [0.474, 9.128, 4.976], [9.232, 5.639, 2.08], [7.885, 4.065, 6.615], [5.223, 5.3, 9.087]], "Ta": [[0.389, 9.389, 3.106], [2.665, 8.809, 9.108], [4.212, 11.254, 10.719], [8.076, 3.398, 4.875], [10.476, 0.886, 1.641], [7.841, 10.764, 5.488], [7.273, 10.593, 1.85], [0.087, 9.922, 6.733], [4.265, 6.117, 4.78], [9.733, 6.364, 3.863], [1.301, 4.502, 10.435], [0.859, 4.574, 4.691], [10.885, 1.284, 5.192], [1.207, 2.9, 7.732], [5.254, 1.263, 3.947], [5.009, 8.438, 0.904], [9.571, 5.724, 9.707], [3.444, 5.913, 8.571], [5.805, 4.316, 2.352], [6.175, 4.827, 7.174]], "Ti": [[10.545, 4.576, 1.533], [6.467, 1.423, 8.33], [0.041, 6.434, 7.3], [4.567, 9.107, 4.537], [9.543, 8.9, 0.325], [3.447, 11.235, 7.173], [1.835, 7.234, 0.639], [9.6, 0.303, 9.572]]}}, "run_times": ["melt and quench on the learned potential PET-MAD-S 1.6 (with VASP's single points, to correct its pressure), 6 runs (97 to 104 atoms): 5,320 to 9,472 s each on 4 vCPUs (AMD EPYC).", "r²SCAN+rVV10 relaxation in VASP, 6 runs (97 to 104 atoms): 304 to 1,358 s each on 16 vCPUs (AMD EPYC, Intel Xeon).", "r²SCAN response to a field in VASP, 4 runs (97 to 104 atoms): 630 to 1,826 s each on 16 vCPUs (AMD EPYC, Intel Xeon).", "r²SCAN+rVV10 force constants in VASP, 4 runs (97 to 104 atoms): 396 to 797 s each on 16 vCPUs (AMD EPYC, Intel Xeon).", "r²SCAN+rVV10 elastic constants in VASP, 6 runs (97 to 104 atoms): 665 to 1,776 s each on 16 vCPUs (AMD EPYC).", "HSE06 levels in VASP, 4 runs (97 to 104 atoms): 149 to 283 s each on 16 vCPUs (AMD EPYC, Intel Xeon).", "r²SCAN optical spectrum in VASP, 4 runs (97 to 104 atoms): 420 to 1,154 s each on 16 vCPUs (AMD EPYC)."]}